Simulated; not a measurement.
{"formula": "NiRh2Ir", "space_group": "I4/mmm", "property": "Bader charges", "method": {"name": "r²SCAN, with Bader's analysis of the density", "program": "our DFT code", "known_error": "In our tests on over 100 crystals, our DFT code's and VASP's mean charges of an element differed by 0.01 e in the median, and by about 0.3 e at most, in perchlorates, where our DFT code's match a calculation with all the electrons."}, "notes": ["A Bader charge is not an oxidation state: in a salt it's usually smaller, and in an alloy it also counts how the atoms share the space.", "Our own script averages the atoms' charges, and gives any maximum of the density on a bond between two like atoms of a non-metal or metalloid to those atoms.", "Electrons between the atoms, as in an electride, count as an atom's unless the density has a maximum there.", "The values leave out spin–orbit coupling.", "The remaining notes are on the crystal's structure and ground state.", "r²SCAN can give a metal moments that are too large, or that the real one lacks, and can choose the wrong order."], "values": {"mean_charges_e": {"Ni": 0.28, "Rh": -0.02, "Ir": -0.24}, "mean_basin_volumes_Å3": {"Ni": 9.9, "Rh": 13.5, "Ir": 15.6}}, "structure": {"cell": {"a": 3.731, "c": 7.541}, "sites": [["Ni", "2a", 0, 0, 0], ["Rh", "4d", 0, 0.5, 0.25], ["Ir", "2b", 0, 0, 0.5]], "relaxed_in": "r²SCAN", "starting_structure": "a calculated one from the Alexandria database"}, "ground_state": {"method": "r²SCAN", "program": "our DFT code", "energy_above_hull_meV_per_atom": 14, "magnetic_order": "antiferromagnetic"}, "run_times": {"this_property": ["Our DFT code, r²SCAN single point with Bader charges (8 atoms, 2,400 k-points, spin-polarised): 1.9 min on 16 vCPUs (AMD EPYC)."]}}